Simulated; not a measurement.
{"formula": "Mg2Pt5CuB2", "space_group": "P4/mbm", "property": "plasma frequency and Fermi velocity", "method": {"name": "r²SCAN", "program": "The DFT code and BoltzTraP2 26.3.1", "known_error": "In our tests on 28 metals, its plasma frequencies missed the measured ones by 13% in the median and were mostly too high, most of all in the magnets Fe and FeSn, at 1.7 and 2.6 times the measured."}, "notes": ["BoltzTraP2 interpolated the bands from 210 irreducible k-points. The sums over the Fermi surface are at 300 K, without spin–orbit coupling. The plasma frequency is Drude's, unscreened. All electrons are taken to have one mean free path λ, which isn't calculated. Correlations that make electrons heavier are left out."], "values": {"plasma_frequency_eV": 4.03, "rms_fermi_velocity_1e5_m_per_s": 7.06, "resistivity_times_mean_free_path_1e-16_ohm_m2": 22.4, "lowest_plasma_frequency_eV": 2.52, "highest_plasma_frequency_eV": 6.0, "resistivity_times_mean_free_path_along_best_axis_1e-16_ohm_m2": 10.9, "resistivity_times_mean_free_path_along_worst_axis_1e-16_ohm_m2": 46.9}, "structure": {"cell": {"a": 9.127, "c": 3.194}, "sites": [["Mg", "4g", 0.1747, 0.6747, 0], ["Pt", "2c", 0, 0.5, 0.5], ["Pt", "8j", 0.0732, 0.212, 0.5], ["Cu", "2a", 0, 0, 0], ["B", "4g", 0.3708, 0.8708, 0]], "relaxed_in": "r²SCAN", "starting_structure": "a calculated one from the Alexandria database"}, "ground_state": {"method": "r²SCAN", "program": "dft", "energy_above_hull_meV_per_atom": 22, "magnetic_order": "none"}, "notes_on_the_results": {"notes": ["The plasma frequency is 2.52 eV in the ab plane and 6.00 along c, with a root mean square of 4.03. On their own k-mesh, these sums have 0.17 states per eV and atom at the Fermi level.", "The resistivity times λ is 46.9 × 10⁻¹⁶ Ω m² in the ab plane and 10.9 along c, with a harmonic mean of 22.4."]}, "run_times": {"this_property": ["r²SCAN single point with band energies, 5 runs (20 atoms, 162 k-points): from 14 s (bands at 45 k-points) to 66 s (bands at 320 k-points) on 16 vCPUs (Intel Xeon), summing to 3.5 min.", "BoltzTraP2, band interpolation and Boltzmann transport, 3 runs (20 atoms, 8 bands): from 3 s (45 irreducible k-points) to 6 s (96 irreducible k-points) on 4 vCPUs (AMD EPYC), summing to 14 s.", "Together these used 57 vCPU-minutes."]}}